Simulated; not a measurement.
{"material": "amorphous SiO₂/largely crystalline HfO₂ with an oxide layer of 50% P and 50% W", "family": "dipole layers between amorphous silica and largely crystalline hafnia", "design": {"dopant": "W", "codopant": "P", "share": 50}, "added_cations_1e14_per_cm2": {"P": 3.63, "W": 3.63}, "method": "Learned potentials made this structure. NEP89 quenched the two films, and PET-MAD relaxed them, and then, with every mass set to 25 u, melted the middle of the stack at 5000 K, held it at 3200 K for 4.5 ps, cooled it to 1400 K in 9 ps and then to 100 K, and relaxed it. r²SCAN at 500 eV (PAW, Γ point, dipole correction) then relaxed it for up to 12 steps, towards 0.12 eV/Å. Atoms tagged 0 stayed where the potentials put them, and those tagged 2 moved as one body. The undoped stacks' and crystalline oxides' values were calculated beforehand in the DFT code, with the same PAW files. A threshold shift is the vacuum step of a blank, which is the same stack with a layer of HfO₂, less this stack's. In trials with P alone, no chain of bonds joined the silica to the hafnia in 3 of 16 cells. The shift of such a cell is that of two separate faces with the oxide between them, and not of a bonded gate stack.", "check_against_measurements": "This method missed its check: for six elements, differences between mean shifts were 0.32 V off, where 0.25 was allowed and predicting no change gives 0.44. That supports a large change's direction, and not its size. The other quantities are unchecked. No measured shift was compared for P. No measured shift was compared for W.", "limits": "There is no silicon channel, gate metal or fixed charge, and the layer was put at the interface by hand. The potentials have no explicit long-range electrostatics. PET-MAD's energies favour large dipoles more than r²SCAN's do, so it probably exaggerates differences between layers. The slab's free faces can set its gap. The melt's height is fixed by an assumed volume for each oxide, which the added thickness mostly repeats.", "note": "This is one small glass. Its step scatters from glass to glass by 0.6 to 1.2 V, depending on the layer, so only the mean of many is a prediction. A state's shares are as the DFT code divides it among the atoms, and another division would give other shares.", "zero_of_the_shifts": "The blank only adds HfO₂ to HfO₂, which should shift nothing, yet its vacuum step lies 0.26 ± 0.05 V from that of the stack with no layer, for an unknown cause. So the zero of these shifts is unsure by about that much, and those from the blank were mostly more negative than the measured ones.", "threshold_shift_of_all_cells_V": {"mean": -0.335, "standard_error": 0.097, "cells": 124, "mean_from_the_stack_with_no_layer": -0.058}, "r2SCAN": {"vacuum_step_hafnia_less_silica_eV": -1.063, "slab_gap_eV": 3.165, "highest_filled_state_shares": {"O": 0.95, "Si": 0.0, "Hf": 0.05, "P": 0.0, "W": 0.0}, "lowest_empty_state_shares": {"O": 0.4, "Si": 0.01, "Hf": 0.04, "P": 0.01, "W": 0.55}, "threshold_shift_V": -0.226, "largest_force_left_eV_per_angstrom": 0.104, "dopants": {"P": {"effective_coordination_number": 3.93, "oxygen_bond_angstrom": 1.533, "share_of_its_oxygens_on_Si": 0.13, "share_of_its_oxygens_on_Hf": 0.53}, "W": {"effective_coordination_number": 4.74, "oxygen_bond_angstrom": 1.849, "share_of_its_oxygens_on_Si": 0.19, "share_of_its_oxygens_on_Hf": 0.57}}, "Si_O_Si_bridges": 45, "oxygens_on_one_Si": 6, "O_O_bonds": 0}, "structure_from_the_learned_potentials": {"cell_angstrom": [10.5, 10.5, 30.0], "elements": "O O O Si O Si Si Si Si O O O Si O O Si O O Si O Si O O Si O Si O Si O Si O O O O O Si O O Si O Si O O O O O O Si O O O O O O O Si O Si Si Si Si O Si O O O O O Si O O O O Hf O Hf Hf O O O O O O O O O Hf Hf O O O Hf O Hf O O O O Hf O Hf O O O Hf O Hf Hf O O O O Hf Hf Hf O Hf Hf O Hf O O O Hf Hf Hf O O O Hf O Hf O O O O O O O O Hf O O O O O O O O O P P O O O O O P O O O O W O O O O W W O P W O O", "tags": "101001111001011111000011000010001111110101010010000100011110101101010100221221221222211121211122222122112111212212211112111122121221112121111222111111111111111111111111111111", "positions_angstrom": [[2.965, 5.85, 9.62], [8.64, 5.703, 7.311], [1.824, 9.768, 9.01], [5.654, 4.928, 6.501], [6.681, 10.021, 8.61], [5.944, 0.945, 8.902], [0.477, 3.911, 11.801], [8.24, 9.14, 13.821], [1.76, 4.913, 9.043], [6.353, 4.644, 7.948], [8.553, 8.902, 7.193], [0.224, 2.317, 11.842], [1.719, 0.686, 8.292], [7.265, 1.396, 12.691], [7.715, 6.284, 11.597], [0.55, 9.269, 9.972], [4.508, 0.753, 9.664], [0.642, 10.248, 11.268], [2.967, 1.622, 5.723], [2.766, 3.223, 5.412], [8.082, 9.222, 8.69], [2.188, 3.916, 7.781], [7.608, 8.027, 9.713], [1.15, 1.267, 11.057], [8.873, 7.211, 5.164], [7.969, 4.474, 8.158], [9.904, 9.843, 5.152], [2.728, 4.519, 6.365], [9.587, 4.642, 12.02], [0.227, 0.651, 5.693], [0.451, 7.987, 6.533], [4.494, 1.259, 5.229], [7.078, 3.8, 11.695], [9.552, 9.571, 9.393], [8.468, 4.554, 9.66], [2.66, 7.45, 9.382], [1.247, 1.678, 9.481], [5.833, 7.964, 11.779], [8.563, 2.838, 5.77], [2.642, 1.448, 11.608], [8.208, 5.837, 5.74], [6.892, 1.763, 9.97], [2.876, 1.287, 7.317], [5.027, 2.199, 11.762], [8.455, 3.114, 7.384], [5.592, 3.574, 5.636], [1.417, 4.329, 13.094], [9.53, 8.482, 5.979], [0.432, 0.506, 7.308], [6.58, 5.996, 5.693], [1.726, 0.815, 5.031], [1.18, 7.786, 10.118], [4.114, 5.325, 6.627], [0.811, 6.047, 8.32], [7.326, 1.817, 5.354], [7.358, 7.804, 11.296], [4.374, 10.084, 12.021], [4.119, 0.974, 11.25], [4.333, 8.501, 11.719], [1.43, 6.865, 7.068], [6.618, 2.29, 11.502], [1.761, 5.754, 5.916], [8.206, 4.83, 11.232], [1.113, 4.247, 10.356], [8.563, 4.352, 5.084], [0.874, 7.74, 13.035], [5.712, 1.647, 7.468], [3.787, 8.238, 10.221], [5.797, 2.002, 5.897], [8.282, 8.762, 12.249], [2.737, 7.598, 7.698], [9.898, 2.016, 5.389], [8.25, 3.009, 23.156], [9.724, 10.008, 24.54], [9.799, 8.619, 20.799], [9.726, 3.008, 24.541], [1.887, 8.258, 23.437], [4.578, 4.341, 20.16], [0.52, 4.756, 24.908], [3.0, 6.508, 23.153], [8.938, 9.7, 17.135], [5.721, 6.51, 22.959], [8.579, 1.26, 24.969], [3.328, 4.758, 24.967], [8.248, 6.512, 23.157], [9.998, 1.089, 20.51], [8.39, 1.622, 19.522], [9.076, 8.54, 18.908], [0.519, 8.259, 24.911], [1.278, 2.965, 18.744], [5.72, 10.009, 22.96], [0.86, 10.013, 20.72], [1.278, 4.788, 21.3], [5.678, 6.238, 20.758], [0.473, 3.008, 22.953], [5.768, 1.258, 24.916], [3.002, 3.009, 23.152], [8.579, 8.261, 24.969], [4.474, 3.007, 24.543], [1.778, 1.341, 21.388], [7.137, 1.26, 23.444], [3.326, 1.259, 24.966], [9.972, 2.298, 15.477], [9.303, 3.535, 19.9], [7.139, 4.759, 23.443], [0.492, 9.102, 18.648], [0.524, 6.698, 20.838], [6.133, 10.046, 20.706], [0.471, 10.007, 22.954], [6.787, 2.989, 19.28], [0.471, 6.509, 22.954], [8.58, 4.761, 24.968], [1.762, 9.026, 16.9], [7.135, 8.26, 23.446], [1.889, 4.757, 23.437], [9.724, 4.938, 17.233], [8.317, 4.94, 18.816], [0.307, 3.272, 17.064], [4.387, 2.242, 18.063], [4.471, 10.008, 24.544], [9.274, 10.278, 14.38], [4.702, 1.118, 20.488], [6.878, 4.719, 21.377], [5.222, 4.147, 18.085], [1.888, 1.259, 23.437], [9.724, 6.509, 24.54], [6.548, 8.106, 21.142], [5.768, 4.758, 24.913], [5.175, 9.745, 18.908], [4.472, 6.507, 24.543], [5.723, 3.008, 22.959], [5.623, 2.887, 20.927], [7.133, 1.294, 21.308], [0.75, 0.189, 16.316], [3.326, 8.258, 24.965], [1.771, 8.246, 21.329], [0.519, 1.259, 24.908], [9.306, 6.449, 19.706], [8.343, 7.049, 17.443], [3.062, 7.76, 17.74], [0.706, 2.919, 20.662], [2.999, 10.009, 23.153], [8.248, 10.01, 23.156], [5.767, 8.258, 24.918], [3.357, 10.383, 16.985], [7.29, 3.881, 17.134], [7.482, 1.047, 16.027], [4.919, 1.253, 14.752], [2.336, 8.614, 14.964], [7.735, 5.441, 15.254], [2.135, 7.686, 13.769], [1.292, 5.015, 14.488], [6.936, 3.16, 14.657], [3.436, 7.761, 12.877], [2.443, 0.054, 19.399], [3.599, 5.36, 17.946], [10.36, 5.526, 14.663], [3.074, 6.576, 18.711], [8.578, 7.805, 14.717], [5.371, 4.627, 16.004], [7.785, 10.101, 19.472], [2.324, 6.19, 14.458], [9.259, 6.612, 15.936], [9.408, 1.745, 17.773], [1.633, 6.351, 19.173], [0.219, 7.536, 16.369], [6.779, 9.768, 14.177], [6.581, 1.157, 14.472], [9.502, 0.589, 16.091], [3.977, 6.95, 19.904], [6.834, 4.281, 15.692], [3.932, 0.522, 18.566], [1.635, 4.1, 15.644], [6.43, 5.733, 18.919]]}, "structure_after_r2SCAN": {"cell_angstrom": [10.5, 10.5, 30.0], "elements": "O O O Si O Si Si Si Si O O O Si O O Si O O Si O Si O O Si O Si O Si O Si O O O O O Si O O Si O Si O O O O O O Si O O O O O O O Si O Si Si Si Si O Si O O O O O Si O O O O Hf O Hf Hf O O O O O O O O O Hf Hf O O O Hf O Hf O O O O Hf O Hf O O O Hf O Hf Hf O O O O Hf Hf Hf O Hf Hf O Hf O O O Hf Hf Hf O O O Hf O Hf O O O O O O O O Hf O O O O O O O O O P P O O O O O P O O O O W O O O O W W O P W O O", "tags": "101001111001011111000011000010001111110101010010000100011110101101010100221221221222211121211122222122112111212212211112111122121221112121111222111111111111111111111111111111", "positions_angstrom": [[2.968, 5.836, 9.617], [8.64, 5.703, 7.311], [1.828, 9.756, 8.982], [5.654, 4.928, 6.501], [6.681, 10.021, 8.61], [5.944, 0.945, 8.892], [0.518, 3.857, 11.752], [8.588, 9.009, 13.686], [1.761, 4.911, 9.029], [6.353, 4.644, 7.948], [8.553, 8.902, 7.193], [0.241, 2.273, 11.828], [1.719, 0.686, 8.292], [7.462, 1.261, 12.519], [7.716, 6.219, 11.573], [0.568, 9.253, 9.959], [4.525, 0.752, 9.677], [0.69, 10.212, 11.266], [2.967, 1.622, 5.723], [2.766, 3.223, 5.412], [8.082, 9.222, 8.69], [2.188, 3.916, 7.781], [7.674, 7.953, 9.632], [1.194, 1.229, 11.07], [8.873, 7.211, 5.164], [7.969, 4.474, 8.158], [9.904, 9.843, 5.152], [2.728, 4.519, 6.365], [9.645, 4.613, 12.02], [0.227, 0.651, 5.693], [0.451, 7.987, 6.533], [4.494, 1.259, 5.229], [7.135, 3.738, 11.696], [9.564, 9.568, 9.394], [8.496, 4.524, 9.652], [2.693, 7.441, 9.369], [1.276, 1.655, 9.497], [5.996, 8.075, 11.679], [8.563, 2.838, 5.77], [2.687, 1.442, 11.614], [8.208, 5.837, 5.74], [6.91, 1.785, 9.91], [2.876, 1.287, 7.317], [5.126, 2.106, 11.819], [8.455, 3.114, 7.384], [5.592, 3.574, 5.636], [1.634, 4.23, 12.908], [9.53, 8.482, 5.979], [0.432, 0.506, 7.308], [6.58, 5.996, 5.693], [1.726, 0.815, 5.031], [1.228, 7.782, 10.123], [4.114, 5.325, 6.627], [0.811, 6.047, 8.32], [7.326, 1.817, 5.354], [7.495, 7.753, 11.223], [4.363, 10.029, 12.007], [4.162, 0.945, 11.272], [4.46, 8.473, 11.607], [1.43, 6.865, 7.068], [6.698, 2.226, 11.471], [1.761, 5.754, 5.916], [8.255, 4.775, 11.232], [1.086, 4.207, 10.292], [8.563, 4.352, 5.084], [1.111, 7.631, 13.034], [5.712, 1.647, 7.468], [3.89, 8.221, 10.119], [5.797, 2.002, 5.897], [8.542, 8.637, 12.113], [2.737, 7.598, 7.698], [9.898, 2.016, 5.389], [8.81, 2.776, 22.88], [10.284, 9.776, 24.265], [10.323, 8.391, 20.554], [10.286, 2.776, 24.265], [2.447, 8.025, 23.162], [5.073, 4.144, 19.959], [1.08, 4.524, 24.632], [3.56, 6.275, 22.877], [9.441, 9.553, 16.913], [6.281, 6.277, 22.683], [9.139, 1.027, 24.693], [3.888, 4.526, 24.691], [8.808, 6.279, 22.881], [10.536, 0.875, 20.277], [8.929, 1.414, 19.314], [9.559, 8.341, 18.689], [1.079, 8.026, 24.636], [1.803, 2.753, 18.478], [6.28, 9.776, 22.684], [1.397, 9.792, 20.459], [1.838, 4.565, 21.025], [6.148, 6.024, 20.526], [1.033, 2.775, 22.677], [6.328, 1.025, 24.64], [3.562, 2.776, 22.877], [9.139, 8.028, 24.694], [5.034, 2.774, 24.267], [2.338, 1.114, 21.104], [7.697, 1.027, 23.169], [3.886, 1.026, 24.69], [10.386, 2.17, 15.27], [9.848, 3.313, 19.677], [7.699, 4.527, 23.167], [0.969, 8.962, 18.43], [1.025, 6.476, 20.583], [6.651, 9.824, 20.432], [1.031, 9.774, 22.678], [7.326, 2.808, 19.052], [1.031, 6.276, 22.678], [9.14, 4.528, 24.692], [2.243, 8.937, 16.751], [7.695, 8.027, 23.17], [2.449, 4.524, 23.162], [10.126, 4.788, 17.076], [8.752, 4.712, 18.687], [0.721, 3.126, 16.881], [4.901, 2.077, 17.871], [5.031, 9.775, 24.268], [9.638, 10.178, 14.142], [5.218, 0.884, 20.243], [7.436, 4.518, 21.078], [5.692, 3.991, 17.842], [2.448, 1.026, 23.161], [10.284, 6.276, 24.265], [7.059, 7.888, 20.859], [6.328, 4.525, 24.637], [5.749, 9.588, 18.586], [5.032, 6.274, 24.267], [6.283, 2.775, 22.683], [6.127, 2.66, 20.659], [7.647, 1.079, 21.048], [1.225, 0.056, 16.043], [3.886, 8.026, 24.689], [2.293, 8.017, 21.059], [1.079, 1.027, 24.633], [9.781, 6.227, 19.495], [8.712, 6.932, 17.269], [3.56, 7.63, 17.522], [1.261, 2.702, 20.399], [3.559, 9.776, 22.878], [8.808, 9.777, 22.881], [6.327, 8.026, 24.642], [3.881, 10.25, 16.706], [7.718, 3.732, 16.921], [7.939, 0.925, 15.891], [5.347, 1.174, 14.766], [2.747, 8.44, 14.839], [8.13, 5.33, 15.067], [2.423, 7.529, 13.668], [1.621, 4.857, 14.327], [7.404, 3.02, 14.459], [3.65, 7.573, 12.696], [2.987, -0.221, 19.111], [4.087, 5.215, 17.714], [10.7, 5.358, 14.542], [3.564, 6.433, 18.469], [8.976, 7.694, 14.578], [5.794, 4.465, 15.771], [8.321, 9.897, 19.256], [2.654, 6.024, 14.296], [9.657, 6.492, 15.796], [9.908, 1.569, 17.559], [2.114, 6.193, 18.902], [0.636, 7.375, 16.234], [7.139, 9.636, 14.088], [6.981, 1.027, 14.372], [9.966, 0.446, 15.858], [4.463, 6.777, 19.673], [7.265, 4.146, 15.481], [4.466, 0.333, 18.295], [2.031, 3.914, 15.431], [6.88, 5.553, 18.69]]}, "run_times": ["melt and quench of 2 cells with the learned potential PET-MAD, 64 runs (174 atoms): 2,220 to 6,675 s each on 4 vCPUs (AMD EPYC, Intel Xeon).", "r²SCAN relaxation, 128 runs (174 atoms): 137 to 687 s each on 16 vCPUs (AMD EPYC, Intel Xeon).", "HSE06 single point, 4 runs (174 atoms): 412 to 804 s each on 16 vCPUs (AMD EPYC, Intel Xeon)."]}